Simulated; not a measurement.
{"formula": "BaMo0.5W0.5O4", "space_group": "I4_1/a", "property": "random alloy", "of": {"alloy": "BaMo1-xWxO4", "x": 0.5}, "method": {"name": "r²SCAN on a special quasirandom cell of 120 atoms, at 0 K and without the entropy of mixing; the gap is HSE06's without spin–orbit coupling, self-consistent on one k-point, plus what a dense mesh adds in the end members, and with degenerate band edges averaged", "program": "The DFT code, and icet 4.0 for the arrangement"}, "notes": ["In our tests two codes' mixing energies differed by up to 1.3 meV per atom, which here would be 0.03 eV in the interaction parameter.", "The distances are means over each shared site's 4 nearest atoms.", "The formation energy is relative to bcc Ba, bcc W, bcc Mo and O₂ molecules."], "caution": "Some of these results are doubtful; see the notes after them.", "structure": {"origin_choice": 2, "cell": {"a": 5.631, "c": 12.714}, "sites": [["Ba", "4a", 0, 0.25, 0.125], [{"Mo": 0.5, "W": 0.5}, "4b", 0, 0.25, 0.625], ["O", "16f", 0.1231, 0.0188, 0.7031]], "relaxed_in": "r²SCAN", "starting_structure": "one between the relaxed BaMoO4 and BaWO4, both begun in the structure of BaMoO4, which is a measured one from the Crystallography Open Database"}, "values": {"band_gap_eV": 5.68, "band_gap_with_spin_orbit_eV": 5.66, "gap_type": null, "bowing_at_this_x_eV": null, "end_members_gaps_in_this_structure_eV": {"BaMoO4": 5.59, "BaWO4": 6.34}, "mixing_energy_meV_per_atom": 0.1, "interaction_parameter_eV_per_shared_site": 0.002, "formation_energy_eV_per_atom": -2.818, "density_g_per_cm3": 5.62, "volume_Å3_per_atom": 16.8, "volume_above_vegards_law_percent": 0.0, "mean_nearest_neighbour_distances_Å": {"Mo–O": 1.77, "W–O": 1.78}}, "ground_state": {"method": "r²SCAN", "program": "dft", "energy_above_hull_meV_per_atom": 0}, "notes_on_the_results": {"notes": ["The conduction bottom has only 45% of its weight at Γ, unlike an end member's, so the gap counts as neither direct nor indirect. It may be narrower in a larger cell.", "The gap with spin–orbit coupling is HSE06's, less the 0.02 eV that the coupling takes from r²SCAN's gap in this cell.", "The bowing has no value, since a band edge is unlike the end members'. Taken as they stand, the gaps would give 1.22 eV.", "The structure is the supercell's average, in BaMoO4's symmetry, and the atoms lie up to 0.02 Å from its sites. A learned potential took the relaxation's first steps, and DFT finished it.", "Another structure of this formula, one built by analogy with a form of Cd₂WMoO₈, in space group I-4, is level with the crystal, and has nearly the same volume."], "on_the_method": {"known_error": "In our tests on 35 oxides of early transition metals to which it gave over 4 eV, HSE06's gap was always wider than the measured one, mostly an edge of absorption, by 1.0 eV on average."}}, "run_times": {"this_property": ["r²SCAN single point, 2 runs (12 atoms): 10 s (4×4×4 k-mesh, spin-polarised) and 10 s (200 k-points) on 4 vCPUs (Intel Xeon).", "r²SCAN relaxation (12 atoms, 4×4×4 k-mesh, 5 steps): 11 s on 4 vCPUs (Intel Xeon).", "r²SCAN single point with band energies, 2 runs (12 atoms, 4×4×4 k-mesh): 8 s (bands at 3 k-points) and 12 s (bands at 44 k-points) on 4 vCPUs (Intel Xeon).", "The learned potential PET-MAD, first guess at the structure, which DFT may not use (12 atoms): 10 s on 4 vCPUs (AMD EPYC).", "r²SCAN single point, 4 runs (12 atoms): from 6 s (4×4×4 k-mesh, spin-polarised) to 10 s (80 k-points) on 4 vCPUs (AMD EPYC), summing to 29 s.", "r²SCAN relaxation (12 atoms, 4×4×4 k-mesh, 5 steps): 8 s on 4 vCPUs (AMD EPYC).", "r²SCAN relaxation (120 atoms, 2×2×2 k-mesh, 4 steps): 2.3 min on 16 vCPUs (Intel Xeon).", "r²SCAN single point with band energies, 4 runs (12 atoms): from 3 s (10 k-points, bands at 4 k-points) to 8 s (4×4×4 k-mesh, bands at 44 k-points) on 4 vCPUs (AMD EPYC), summing to 19 s.", "r²SCAN single point with band energies (120 atoms, 1 k-point, bands at 10 k-points): 2.0 min on 16 vCPUs (Intel Xeon).", "The learned potential PET-MAD, relaxations of the shaken end members, with the choice of their supercell (120 atoms): 59 s on 4 vCPUs (AMD EPYC).", "HSE06 single point with band energies, 4 runs (12 atoms, bands at 4 k-points): from 7 s (32 k-points) to 19 s (10 k-points) on 16 vCPUs, summing to 45 s.", "icet and the learned potential PET-MAD, search for a special quasirandom structure, and its relaxation to start DFT from (120 atoms): 37 s on 4 vCPUs (AMD EPYC).", "r²SCAN+SOC single point with band energies, 2 runs (12 atoms, 10 k-points, bands at 4 k-points): 8 s each on 4 vCPUs (AMD EPYC).", "r²SCAN+SOC single point with band energies (120 atoms, 1 k-point, bands at 1 k-point): 40 s on 16 vCPUs (AMD EPYC).", "HSE06 single point with unfolded bands (120 atoms, 1 k-point, bands at 4 k-points): 62 min on 16 vCPUs (Intel Xeon).", "Together these used 18 vCPU-hours.", "Its runs, timed or not, include those on its pure end members."]}}